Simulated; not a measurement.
{"formula": "Cs2TlIrI6", "space_group": "Fm-3m", "property": "band gap", "method": {"name": "HSE06, without phonons or spin–orbit coupling, but for the values that name the coupling", "program": "dft", "known_error": "In our tests on nine compounds of Pd, Pt or Ir without moments, none an oxide, fluoride or chloride, HSE06 missed the measured gap by 0.3 eV on average, either way."}, "notes": ["In our tests on eight semiconductors of Ru or Ir, HSE06's gaps were 0.3 eV wider than measured on average, and r²SCAN's were the nearer in six.", "HSE06's band edges were sought on its k-mesh, at points where the ground state's bands lie at or near their edges, and where its own levels pointed to a narrower gap. So a place that symmetry doesn't fix is usually taken from those bands, and is only rough.", "The change that spin–orbit coupling makes to the gap is from HSE06 made self-consistent with it.", "In our tests on five halides of Tl or Pb, HSE06's gap with the coupling was 0.4 to 1.0 eV narrower than the measured one.", "Coordinates of k are in the reciprocal axes of the conventional cell."], "structure": {"cell": {"a": 11.817}, "sites": [["Cs", "8c", 0.25, 0.25, 0.25], ["Tl", "4a", 0, 0, 0], ["Ir", "4b", 0.5, 0.5, 0.5], ["I", "24e", 0.2728, 0, 0]], "relaxed_in": "r²SCAN+rVV10", "starting_structure": "a calculated one from the Alexandria database"}, "values": {"band_gap_eV": 2.25, "gap_type": "indirect, but nearly direct", "valence_top_at": "L", "conduction_bottom_at": "near k = (0.48, 0.48, 0)", "least_direct_gap_eV": 2.27, "least_direct_gap_at": "L", "band_gap_with_spin_orbit_eV": 1.86, "gap_type_with_spin_orbit": "indirect", "least_direct_gap_with_spin_orbit_eV": 1.89}, "ground_state": {"method": "r²SCAN+rVV10", "program": "dft", "energy_above_hull_meV_per_atom": 41, "band_gap_eV": 1.54, "band_gap_with_spin_orbit_eV": 1.08, "magnetic_order": "none"}, "notes_on_the_results": {"notes": ["At their nearest, the two edges' k-points lie 0.27 Å⁻¹ apart."]}, "run_times": {"this_property": ["HSE06 single point with band energies, 2 runs (10 atoms): 12 s (2×2×2 k-mesh, bands at 1 k-point) and 23 s (3×3×3 k-mesh, bands at 5 k-points) on 16 vCPUs (Intel Xeon).", "HSE06+SOC single point with band energies (10 atoms, 2×2×2 k-mesh, bands at 1 k-point): 77 s on 16 vCPUs (Intel Xeon).", "Together these used 30 vCPU-minutes."]}}